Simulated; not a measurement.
{"film": "W", "face": "W(110)", "precursor": "WBr5", "co_reactants": ["CH3CH2I", "H2"], "about": "A calculated cycle of thermal atomic layer deposition (ALD), in growth on one face of the film itself, so it says nothing of nucleation on another material. Its values are calculated, and use a measurement only where they say so. The precursor and the process may never have been tried, and volatility wasn't calculated. * marks an adsorbed species, (g) a gas and (s) a solid. Formulas show which atoms are joined, and no multiple bonds.", "caveat": "In rev-vdW-DF2's tests of this slab with Cl, CO and an adatom, a finer k-mesh than the energies' moved an energy of adsorption by up to 0.04 eV (2.1%), a wider cell (where the site was the same) by 0.010 eV (0.5%), and more held layers by 0.02 eV (0.8%), where the percentages are of those energies' mean size.", "series": ["Thermal ALD on W(110) with CH3CH2I and then H2, in which the metal's precursor changes", "Thermal ALD on W(110) from WBr5, in which the co-reactant changes", "Thermal ALD from WBr5 and CH3CH2I and then H2, in which the film or its face changes"], "conditions": "WBr5 at 10 Pa for 2 s, then CH3CH2I at 100 Pa for 10 s, then H2 at 100 Pa for 10 s, each followed by 5 s in vacuum.", "method": {"slab": "The slab was cut from the crystal at rev-vdW-DF2's lattice (a = 3.172 Å), and is 6.7 Å thick, with its lowest 50% of atoms held.", "dft": "Plane-wave PAW DFT in our DFT code. Each adsorbed fragment and each step was calculated alone on a slab about 11 to 14 Å wide. Learned potentials proposed poses and paths, and rev-vdW-DF2 gave the structures and the adsorbates' harmonic vibrations. r²SCAN+rVV10, optB88-vdW and RPBE are single points on those. optB88-vdW is close kin to rev-vdW-DF2, so their agreement shows little. RPBE has no dispersion, and can leave a molecule unbound on those structures, which acts as a false barrier to its landing, so its kinetics means little for bulky precursors.", "network": "The steps were listed by rule: the loss of each ligand, the scissions of small fragments, chosen transfers of H and of ligands, and the ways to volatile products. A step outside that list may be faster. A metal complex or silane that any of our cycles doses is taken only in the pose in which it lands, even where a step makes it on the face. Some have a form that is lower by 0.2 to about 2 eV, so such a step can be far too slow. A larger ligand breaks down only by the one or two routes that a rough search with the learned potential PET-MAD found easiest, and takes H in one order. That choice matters: for one Ru precursor, adding other cycles' carbon fragments cut the growth 7 to 600 times, and the precursor's own deposition thousands of times.", "rates": "Harmonic transition-state theory, on the adsorbates' own modes less a saddle's lowest, with those under 50 cm⁻¹ raised to that, and ideal gases with their full entropy. There's no tunnelling, and equivalent paths count once. Diffusion and a molecule's landing in its adsorbed state are assumed to have no barrier. An atom joins or leaves a solid, with no barrier, as a bare adatom. On a flat face a lone one usually lies well above the solid, so the last ligand may leave more easily at a real step or island. A metal atom can also do so with one of the face's O, as at a kink, and in a further run with one halogen. Either can give etching, which may or may not be real. Where DFT's layers of a compound film's own elements, or of Al or Zn, gather into islands, atoms also pass straight between those and the solids, which can speed etching as well as growth, though a step's values are a lone adatom's. Other atoms first have to leave theirs.", "simulation": "Our own mean-field rate equations, with 15 sites a nm² and nothing fitted to measurements, ran from the clean face for up to 100 cycles. Residues can go on building up for thousands, so even a growth that isn't marked as still changing may later fall, or stop. By-products never return, one with a metal, Si or B but no C or H leaves no faster than its vapour pressure in that functional allows (where it isn't also a reactant, and the calculated solids and 100 Pa of O2 can make it up; RPBE's is often many powers of ten above the others', and can give false etching), and the face keeps its structure. In a cycle, residues stay on top and block the face, and a solid that their chemical potentials favour is only noted. The precursor was also run by itself, on the steps that all its cycles on this face share, and once more with its metal's carbides, nitrides, oxides and phosphides free to grow and one atomic layer of the film within reach. Any carbon of its own can also become graphite, with no barrier, in a third such run, and in no other. In those three its own O, and its N except on a nitride, are crowded as its other fragments are. No other solid has a surface of its own, so the model can miss the growth of an oxide that ends a real window. The cycles ended sooner only where they repeated exactly, or were very slow to integrate. Any others are marked as still changing if their deposit varied by over 5% plus 0.005 atoms a nm² in the last 30, unless they swing. A swing's mean can depend on the time steps. Bare foreign adatoms that are under 1e-20 a site name no solid, unless the face also holds islands of them, or bare carbon chains. A gas whose solids weren't calculated is assumed to have another halide's vapour pressure: WBr3 takes WCl3's, WBr4 takes WCl4's, WI3 takes WCl3's and WI4 takes WCl4's. In rev-vdW-DF2 at 300 °C, 37 pairs of one metal's like chlorides, bromides and iodides, of which at least one was under 100 Pa, differed by a mean 0.8 powers of ten (6% of the free energy of vaporisation), and Mo's and Rh's fluorides by up to 4.", "crowding": "A fragment's binding weakens as in DFT's layers of it, or of one with the same two or more atoms other than H, and steeply beyond the densest, which a small cell can make too sharp for a large ligand. Any other, and NH3, is raised by the layer's spreading pressure times its van der Waals footprint, and if it's volatile by at most its binding. Any attraction in DFT's layers is left out, unless single atoms gather into islands. A gas with a calculated vapour pressure counts as volatile above 1e-4 Pa, a sharp switch that can itself start or stop the growth. Only this cycle's own layers lend their curves, so another cycle on this face may crowd the same fragment differently. A molecule that may lie on top of the layer takes almost no room, so one that evaporates slowly can pile up past a layer. A metal complex's saddle is raised as its reactants are, and any other by the mean of its two sides. There are no hydrogen bonds between unlike species, so NH3 and H2O are hindered too much. In 5678 of our rev-vdW-DF2 calculations of a fragment or a saddle in a layer of another, made after this rule was chosen, the mean rise was 0.52 eV, and 0.80 eV by this rule, whose mean error was 0.50 eV (77% of the rises' mean size). 40% of those layers were of O, CO, Cl or F, and 75% on pure metals. A full layer can jam, since a step's products need their whole size in it, which can give a false lack of growth. Growth can be very sensitive to those sizes: making one residue 7% smaller cut one cycle's a hundredfold, and giving fragments that differ only in H their own sizes, in place of one, moved some onsets by over 200 K, in several functionals alike. The model also assumes that H crowds only H, that bare metal atoms crowd only each other, that a co-reactant's own O, N, halogen, Si, B, Al or Zn species crowd only each other (but for O beside a halide or oxide precursor), and that all the rest crowd each other. In DFT's layers those groups do crowd each other. The assumption stands in for a real layer's defects and for reactions on top of it, so the groups' amounts can add up to more than a real face holds. One further run has a single group. Where a layer was calculated in two cells, and its lone fragment binds more strongly in the wider one than in the narrower, that gain is left out, as is any smaller repulsion."}, "checks_against_measurements": ["This model missed our pass mark against published processes (70% of each outcome right, and temperatures within 50 K, better than guessing their median and 75% in order). So did an earlier version, whose cases guided its changes. It ran at its own doses, on flat faces, and is fitted to no case, but wasn't built blind to any. Growth counted, self-limited or not, at any temperature that the paper tried, unless one foreign solid stayed favoured. The figures are rev-vdW-DF2's. Its new cases are too few for a pass. Of 6 processes that grew the metal, it grew it in 3, but all of those are just old cases with one more dose. In 6 that grew an oxide or a nitride, it grew no metal, but nothing else either. For 7 precursors, its temperatures of decomposition were a mean 219 K from the published ones (42% of the absolute temperature; +162 K with its sign), or 120 K (23%; +40 K) if their carbon can become graphite, against 85 K for guessing their median. Many of the published ones are only upper bounds, and one is disputed. On the old cases, which are no test of the changes, it grew the metal in 19 of the 24 that did (RPBE in 4, and rev-vdW-DF2 in 2 if every adsorbate crowds every other), and wrongly in 3 of the 11 that didn't. It was off by 78 K (16%; +58 K) in 18 lowest reported temperatures of growth, against 47 K for guessing, and by 267 K (50%; +255 K) in 8 of decomposition, or 126 K (24%; +37 K) with graphite, against 86 K. Temperatures outside 50 to 650 °C count as those ends, and without graphite 9 of the 15 precursors didn't decompose below 650 °C. Most of the processes that grew the metal burn the ligands of Ru, Rh or Ir, and none confirms the model's growth from a chloride, or of a silicide or an aluminide.", "The model also missed our pass mark on published processes for Co, Cu, Ni, Pt, W and four nitrides, with no silicide or aluminide among them. They were listed beforehand, but the model was then changed after runs on closely related cycles, and a few weren't calculated. In rev-vdW-DF2 it grew the metal in 13 of 15 that did (7 if every adsorbate crowds every other, and 4 in RPBE), though two of those were only a Cu precursor's own decomposition. The count stayed at 13 until more of nitrogen's steps were added, which made it 14, but that came after these results had been seen, so the gain is no test. It grew the metal in just 2 of 12 more that had been set aside as poorer tests. It grew a conducting nitride in 2 of 10 that did, and only from 450 °C. Of 28 that gave an oxide, another nitride or nothing, it wrongly grew the conductor in 11 (4 with that crowding), and nothing in 14. With O₂ or O₃ as the only co-reactant, all 12 processes of Co, Cu, Ni and W really gave oxides, but it gave the metal in 7. It was off by a mean 122 K (23% of the absolute temperature; +89 K with its sign) in 11 lowest reported temperatures of growth, most of all on the nitrides, against 79 K for guessing their median. In 11 temperatures of decomposition, many only bounds and none on Cu or Ni, it was off by 264 K (51%; +264 K), or 135 K (26%; +84 K) with graphite, against 66 K. Those figures count as 650 °C the 2 that didn't grow below that, and the 7 that didn't decompose (1 with graphite).", "Against the tabulated enthalpies of 26 whole reactions of 12 precursors (halides, carbonyls and RuO₄), for each molecule of precursor, the mean absolute error was 1.57 eV (47% of the mean size) in rev-vdW-DF2, 1.59 (47%) in r²SCAN+rVV10, 1.94 (57%) in optB88-vdW and 1.76 (52%) in RPBE. Every one was too far uphill in every method, so the methods' spread doesn't show this error. VASP repeated three of them in all but RPBE, and was a further 0.05 to 0.36 eV uphill (2% to 13% of the error). In rev-vdW-DF2, 93 differences between them of over 0.3 eV (5.1 on average) were 15% off, and 95% had the right sign. So rev-vdW-DF2 missed our pass mark (0.5 eV and 15%). For 3 that burn two precursors' ligands, the mean absolute error was 5.53 eV (8.9% of the mean size) in rev-vdW-DF2, 4.46 (7.1%) in r²SCAN+rVV10, 5.67 (9.1%) in optB88-vdW and 4.88 (7.8%) in RPBE. So rev-vdW-DF2 missed our pass mark (the same).", "Against 15 barriers of small molecules on Ru, Rh, Ir and NiAl, derived from measurements (three are those of functionals that match molecular beams, one of them RPBE), the mean absolute error was 0.41 eV (46% of the mean size) in rev-vdW-DF2, 0.50 (55%) in r²SCAN+rVV10, 0.35 (39%) in optB88-vdW and 0.16 (18%) in RPBE. On average rev-vdW-DF2 put the 7 from the gas 0.56 eV (77%) too low, the 5 splittings on the surface 0.29 eV (31%) too low and the 3 recombinations 0.28 eV (22%) too high. In rev-vdW-DF2, 29 differences between them of over 0.2 eV (0.87 on average) were 58% off, and 86% had the right sign. So rev-vdW-DF2 missed our pass mark (0.2 eV and 25%, with differences under 50% off and 85% right in sign). RPBE met it. Trends between faces are barely tested. No measured case had a halogen, a precursor or a large ligand, or was on Mo or a silicide.", "Against 9 binding energies of H, O and small molecules on Ru, Rh and Ir, derived from measurements, the mean absolute error was 0.33 eV (29% of the mean size) in rev-vdW-DF2, 0.49 (43%) in r²SCAN+rVV10, 0.33 (29%) in optB88-vdW and 0.29 (25%) in RPBE. In rev-vdW-DF2, all of them were too strong. RPBE's error is mostly that of NH₃ and two alkanes, which it binds too weakly or not at all. In rev-vdW-DF2, 7 differences between them of over 0.2 eV (0.61 on average) were 25% off, and 100% had the right sign. So rev-vdW-DF2 missed our pass mark (0.2 eV and 25%, with differences under 50% off and 85% right in sign). Trends between faces are barely tested. No measured case had a halogen, a precursor or a large ligand, or was on Mo or a compound."], "this_network": {"fragments": 40, "steps": {"with a saddle": 40, "with no saddle on their lowest proposed path": 1, "with an estimated top": 5, "dropped, since a fragment of theirs falls apart by itself": 5, "left out for want of a value": 1}, "layers": 8, "left_out": ["H2* + Br* → HBr* + H*"]}, "how_steps_are_given": "Each functional's list is the reaction energy and the barrier (electronic, in eV), and log10 of the rate constant per second at 200, 300 and 400 °C. All are for the bare face, and count from reactants that lie apart, so crowding changes them. A rate is the constant times each reactant's coverage, and a landing's is for one site at its dose's pressure. The bonds and the prefactor are rev-vdW-DF2's, and the prefactor goes with the electronic barrier at 300 °C. The lists of fastest steps rank only scissions, chosen transfers and desorption, and not additions or most other reverse steps, which may be faster.", "cycle": {"simulation": "rev-vdW-DF2's at 400 °C", "outcome": "no growth of W, with solid WC favoured", "route": "A closed route for one unit of film, which doesn't run at any useful rate. It's pieced together from the commonest steps in any of that simulation's cycles, with a preference for taking up a co-reactant and for ordinary by-products. On balance this route takes up no CH3CH2I.", "net": {"reaction": "WBr5(g) + 5/2 H2(g) → W(s) + 5 HBr(g)", "electronic energy, and free energy at 200, 300 and 400 °C with each gas at 1 bar, in eV": {"rev-vdW-DF2": [0.91, -0.2, -0.42, -0.63], "r²SCAN+rVV10": [0.99, -0.12, -0.34, -0.55], "optB88-vdW": [1.3, 0.18, -0.04, -0.25], "RPBE": [0.76, -0.36, -0.58, -0.79]}, "agreement": "The functionals agree on the sign at 300 °C, where they differ by up to 0.54 eV, or 157% of its mean size.", "by_other_methods": {"about": "Enthalpy at 298 K, partly from measurement. The gases and the solid's free atoms are in each method, in Gaussians, with rev-vdW-DF2's vibrations. The atoms condense by their elements' measured enthalpies of sublimation (CRC Handbook, 2000), and a compound forms from its elements in rev-vdW-DF2. It has no spin–orbit coupling, whose lowering of a heavy atom would put deposition further downhill. No rate or simulation uses it. Against the tabulated enthalpies of 12 reductions of gaseous halides and oxides by H₂, the mean absolute error was 0.46 eV (20% of the mean size) in ωB97M-V, 0.55 (23%) in ωB97M(2) and 0.35 (15%) in CCSD(T). So ωB97M-V missed our pass mark (0.5 eV and 15%). On the 26 reactions by which the slabs' methods were checked, the mean absolute error was 0.72 eV (21% of the mean size) in ωB97M-V, 0.85 (25%) in ωB97M(2) and 0.32 (9.4%) in CCSD(T). On the 3 that burn ligands, the mean absolute error was 1.68 eV (2.7% of the mean size) in ωB97M-V, 1.68 (2.7%) in ωB97M(2) and 0.32 (2.1%) in CCSD(T) (on the 1 that gave a value). No scored case had Rh or Ir.", "enthalpy_at_25_°C_eV": {"CCSD(T)": 0.2, "ωB97M-V": -0.21, "ωB97M(2)": 0.66}}}, "doses": [{"dose": "WBr5", "sum": "WBr5(g) → W(s) + 5 Br*", "steps": [{"step": "WBr5(g) → WBr5*", "rev-vdW-DF2": [-6.15, 0.0, 3.5, 3.5, 3.4], "r²SCAN+rVV10": [-6.75, 0.0, 3.5, 3.5, 3.4], "optB88-vdW": [-5.93, 0.0, 3.5, 3.5, 3.4], "RPBE": [-3.9, 0.0, 3.5, 3.5, 3.4]}, {"step": "WBr5* → WBr2* + 3 Br*, with no saddle by assumption", "note": "Many starts of WBr5* fell apart as they relaxed on the learned potential PET-MAD, so the simulation lets it split and rejoin with no saddle, beside any path that has one. DFT didn't test that.", "reaction_energy_eV": {"rev-vdW-DF2": -2.55, "r²SCAN+rVV10": -2.72, "optB88-vdW": -2.51, "RPBE": -2.64}}, {"step": "WBr2* → WBr* + Br*", "rev-vdW-DF2": [0.02, 0.46, 7.9, 8.7, 9.3], "r²SCAN+rVV10": [-0.11, 0.44, 8.1, 8.9, 9.5], "optB88-vdW": [0.03, 0.49, 7.5, 8.4, 9.1], "RPBE": [-0.17, 0.55, 7.0, 8.0, 8.7], "bonds_at_the_saddle": "W–Br 2.93 Å", "log10_prefactor": 12.8}, {"step": "WBr* → W* + Br*", "rev-vdW-DF2": [-0.19, 0.23, 10.0, 10.4, 10.7], "r²SCAN+rVV10": [-0.2, 0.29, 9.4, 9.9, 10.3], "optB88-vdW": [-0.12, 0.26, 9.7, 10.2, 10.5], "RPBE": [0.14, 0.54, 6.8, 7.7, 8.4], "bonds_at_the_saddle": "W–Br 2.94 Å", "log10_prefactor": 12.5}, {"step": "W* → W(s)", "reaction_energy_eV": {"rev-vdW-DF2": -1.3, "r²SCAN+rVV10": -1.36, "optB88-vdW": -1.22, "RPBE": -1.2}}]}, {"dose": "H2", "sum": "5/2 H2(g) + 5 Br* → 5 HBr(g)", "steps": [{"step": "H2(g) → H2*", "times": "5/2", "rev-vdW-DF2": [-0.43, 0.0, 5.8, 5.7, 5.7], "r²SCAN+rVV10": [-0.58, 0.0, 5.8, 5.7, 5.7], "optB88-vdW": [-0.37, 0.0, 5.8, 5.7, 5.7], "RPBE": [-0.25, 0.0, 5.8, 5.7, 5.7]}, {"step": "H2* → 2 H*", "times": "5/2", "rev-vdW-DF2": [-1.03, 0.04, 13.0, 13.1, 13.0], "r²SCAN+rVV10": [-1.21, 0.02, 13.0, 13.1, 13.1], "optB88-vdW": [-1.0, 0.06, 12.9, 12.9, 12.9], "RPBE": [-1.01, 0.05, 13.0, 13.0, 13.0], "bonds_at_the_saddle": "H–H 1.05 Å", "log10_prefactor": 13.4}, {"step": "Br* + H* → HBr*", "times": "5", "rev-vdW-DF2": [2.5, 2.52, -13.0, -8.4, -5.1], "r²SCAN+rVV10": [2.79, 2.8, -16.0, -10.8, -7.1], "optB88-vdW": [2.44, 2.51, -12.9, -8.2, -5.0], "RPBE": [2.34, 2.49, -12.7, -8.1, -4.8], "bonds_at_the_saddle": "Br–H 1.53 Å", "log10_prefactor": 13.8}, {"step": "HBr* → HBr(g)", "times": "5", "rev-vdW-DF2": [0.45, 0.45, 10.1, 10.8, 11.3], "r²SCAN+rVV10": [0.53, 0.53, 9.3, 10.1, 10.7], "optB88-vdW": [0.45, 0.45, 10.0, 10.7, 11.2], "RPBE": [0.0, 0.0, 13.0, 13.1, 13.1], "log10_prefactor": 14.7}]}]}, "competing_reactions": {"fastest_steps_of_each_reactant_and_ligand": {"WBr5*": [{"step": "WBr5* → WBr2* + 3 Br*, with no saddle by assumption", "values": "as above"}, {"step": "WBr5* → WBr4* + Br*", "note": "In DFT further bonds parted beyond its top.", "rev-vdW-DF2": [-1.13, 0.02, 12.1, 12.1, 12.1], "r²SCAN+rVV10": [-1.24, 0.02, 12.1, 12.1, 12.1], "optB88-vdW": [-1.11, 0.03, 12.0, 12.0, 12.1], "RPBE": [-1.01, 0.05, 11.8, 11.9, 12.0], "bonds_at_the_saddle": "W–Br 2.79 Å", "log10_prefactor": 12.3}, {"step": "WBr5* → WBr5(g)", "rev-vdW-DF2": [6.15, 6.15, -46.5, -35.2, -27.4], "r²SCAN+rVV10": [6.75, 6.75, -52.9, -40.5, -31.9], "optB88-vdW": [5.93, 5.93, -44.2, -33.3, -25.8], "RPBE": [3.9, 3.9, -22.5, -15.5, -10.6], "log10_prefactor": 18.8}], "CH3CH2I*": [{"step": "CH3CH2I* → CH2CH2I* + H*", "note": "In DFT further bonds parted beyond its top.", "rev-vdW-DF2": [-0.56, 0.09, 12.1, 12.1, 12.1], "r²SCAN+rVV10": [-0.78, 0.05, 12.5, 12.4, 12.4], "optB88-vdW": [-0.41, 0.13, 11.7, 11.7, 11.8], "RPBE": [-0.17, 0.27, 10.1, 10.5, 10.7], "bonds_at_the_saddle": "C–H 1.21 Å", "log10_prefactor": 12.9}, {"step": "CH3CH2I* → C2H2* + 3 H* + I*", "note": "Its top isn't a converged saddle, but is held where a learned potential's was. In DFT further bonds parted beyond its top. No minimum was found for CH3CHI*, whose pieces stand for it.", "rev-vdW-DF2": [-4.6, 0.11, 10.9, 11.0, 11.2], "r²SCAN+rVV10": [-5.37, 0.11, 10.9, 11.0, 11.2], "optB88-vdW": [-4.3, 0.12, 10.7, 10.9, 11.0], "RPBE": [-4.12, 0.18, 10.1, 10.4, 10.6], "log10_prefactor": 12.0}, {"step": "CH3CH2I* → CH3CH2I(g)", "rev-vdW-DF2": [1.35, 1.35, 2.3, 4.6, 6.3], "r²SCAN+rVV10": [1.56, 1.56, 0.1, 2.8, 4.7], "optB88-vdW": [1.32, 1.32, 2.6, 4.9, 6.5], "RPBE": [0.52, 0.52, 11.2, 12.0, 12.5], "log10_prefactor": 16.5}], "H2*": [{"step": "H2* → 2 H*", "values": "as above"}, {"step": "H2* → H2(g)", "rev-vdW-DF2": [0.43, 0.43, 10.3, 11.0, 11.5], "r²SCAN+rVV10": [0.58, 0.58, 8.8, 9.7, 10.4], "optB88-vdW": [0.37, 0.37, 11.0, 11.5, 11.9], "RPBE": [0.25, 0.25, 12.2, 12.6, 12.8], "log10_prefactor": 14.8}]}, "the_precursor_alone": {"about": "One dose and purge of the precursor on the clean face at 400 °C, in rev-vdW-DF2's simulation.", "gases_given_off_less_taken_up_per_nm2": {"WBr5(g)": -1800, "WBr4(g)": 1800, "Br2(g)": 890, "Br(g)": 0.23}, "left_on_each_nm2": {"Br*": 8.7}, "doubt": "For its gases to leave at 400 °C, the model's crowding has to weaken their binding: WBr4's by at least 3.2 eV, Br2's by at least 3.0 eV and Br's by at least 1.8 eV. On a real face they may stay, or react in another way.", "one_of_its_routes": "WBr5(g) → WBr4(g) + 1/2 Br2(g)", "steps": [{"step": "WBr5(g) → WBr5*", "values": "as above"}, {"step": "WBr5* → WBr4* + Br*", "values": "as above"}, {"step": "WBr4* → WBr4(g)", "rev-vdW-DF2": [5.88, 5.88, -43.3, -32.6, -25.1], "r²SCAN+rVV10": [6.17, 6.17, -46.4, -35.1, -27.2], "optB88-vdW": [5.68, 5.68, -41.2, -30.8, -23.6], "RPBE": [3.65, 3.65, -19.6, -13.0, -8.4], "log10_prefactor": 19.1}, {"step": "2 Br* → Br2(g)", "times": "1/2", "note": "No minimum was found for Br2*, whose pieces stand for it.", "rev-vdW-DF2": [5.32, 5.32, -40.1, -30.3, -23.5], "r²SCAN+rVV10": [5.9, 5.9, -46.3, -35.5, -27.9], "optB88-vdW": [5.25, 5.25, -39.3, -29.7, -23.0], "RPBE": [4.37, 4.37, -29.9, -22.0, -16.4], "log10_prefactor": 16.4}]}, "by_thermodynamics": {"about": "Each reactant's most favourable overall reaction by itself or with the film, whatever its rate, among the calculated solids and this network's gases, by rev-vdW-DF2's free energy at 300 °C.", "WBr5": "none", "CH3CH2I": {"reaction": "5/2 W(s) + CH3CH2I(g) → 1/2 WI2(s) + 2 WC(s) + 5/2 H2(g)", "electronic energy, and free energy at 200, 300 and 400 °C with each gas at 1 bar, in eV": {"rev-vdW-DF2": [-0.76, -1.79, -1.91, -2.02], "r²SCAN+rVV10": [-0.57, -1.6, -1.71, -1.83], "optB88-vdW": [-0.78, -1.81, -1.93, -2.04], "RPBE": [0.36, -0.67, -0.79, -0.9]}, "agreement": "The functionals agree on the sign at 300 °C, where they differ by up to 1.14 eV, or 72% of its mean size."}, "H2": "none"}, "decomposition_in_the_gas": {"method": "Single points in Gaussian bases in our DFT code, on PBE0-D3(BJ) structures, for the single steps that a search with the learned potential OrbMol-v2 found likeliest. Saddles have transition-state theory's rates, and bonds that break without one a ceiling, from rejoining at every collision. The rates are for 10 Pa of the vapour in 100 Pa of N2, and are forward ones alone, so less is lost where the products rejoin. Surfaces, chains and routes of several steps aren't counted, and can be far faster. Against 5 measured rates of silanes' and aluminium alkyls' eliminations at high pressure, the rates were off by a mean factor of 18.1 in ωB97M-V, 19.8 in PBE0-D3(BJ) and 86.0 in r²SCAN-D4. As free-energy barriers, in ωB97M-V, 8 differences between them of over 0.2 eV (0.68 on average) were 29% off, and 100% had the right sign. So ωB97M-V missed our pass mark (tenfold, with differences under 50% off and 85% right in sign). No transition metal's rate was checked, nor the slowing at low pressure. These rates aren't in the simulation.", "WBr5": {"fastest_at_400_°C": "WBr5 → WBr4 + Br", "log10 of a ceiling on the calculated channels' forward rate per second at 200, 300 and 400 °C": {"ωB97M-V": [-2.6, 0.2, 1.9], "PBE0-D3(BJ)": [-5.3, -1.8, 0.4], "r²SCAN-D4": [-6.3, -2.6, -0.2], "ωB97M(2)": [-5.9, -2.2, 0.1], "CCSD(T)": [-4.8, -1.4, 0.7]}}, "CH3CH2I": {"fastest_at_400_°C": "CH3CH2I → C2H5 + I", "log10 of a ceiling on the calculated channels' forward rate per second at 200, 300 and 400 °C": {"ωB97M-V": [-9.1, -5.1, -2.4], "PBE0-D3(BJ)": [-9.4, -5.3, -2.5], "r²SCAN-D4": [-8.0, -4.2, -1.5], "ωB97M(2)": [-10.2, -6.0, -3.1], "CCSD(T)": [-10.0, -5.8, -3.0]}}, "H2": {"fastest_at_400_°C": "H2 → 2 H", "log10 of a ceiling on the calculated channels' forward rate per second at 200, 300 and 400 °C": {"ωB97M-V": [-39.8, -31.6, -25.8], "PBE0-D3(BJ)": [-38.0, -30.1, -24.5], "r²SCAN-D4": [-39.4, -31.3, -25.6], "ωB97M(2)": [-39.8, -31.6, -25.8], "CCSD(T)": [-40.2, -31.9, -26.1]}}}}, "simulated_growth": {"about": "Simulated every 25 °C. Growth is the metal's atoms a nm² in the last cycle, and counts from 0.15. It's unlimited, as in chemical vapour deposition, if it's over 30 or if a dose of the precursor by itself still deposits over a quarter as much after 200 to 1,900 s of it, on the shared steps, which lack any traps or routes that this cycle's add. That deposit may then still be changing, by tenfold or more. What one reactant deposits otherwise is named at about that share, and etching is a net loss of the metal. Such rates assume an endless supply of gas. Self-limited growth needn't be saturated, since the cycle may clear the residues that stop a reactant by itself. A window is where growth is self-limited, the metal's share of the deposit is within 9 at.% of the film's, the precursor doesn't go on depositing with its residues, and no foreign solid is named. One is named only if it's favoured at the end of every dose (in unlimited growth, of the precursor's), among the elements and the incomplete set of compounds, nearly all binary, that were calculated. The face also has to hold over one atom a nm² of each of its foreign elements, even if only in whole ligands, so a solid may be favoured within a window too. Of several, the one that gains most for each of its atoms is named, though another may be more stable. All four functionals put every checked deposition from a halide, a carbonyl or RuO4 too far uphill, by about half of its enthalpy's mean size, so a lack of growth, or etching, may be false even where they agree.", "doubt": "Its outcome depends on steps whose tops weren't found. WBr4 (which is assumed to be as volatile as WCl4) leaves as fast as its vapour pressure in the model allows at 150 °C in rev-vdW-DF2; 200 °C in optB88-vdW. That rate is an upper bound, and the pressure can be several powers of ten off, so any etching, onset or end of growth there is unsure. Up to 400 °C the film is etched as WBr4 (which is assumed to be as volatile as WCl4) in only some functionals (375 to 400 °C in RPBE), so that may be their error.", "rev-vdW-DF2": {"outcomes": {"50 to 100 °C": "no growth of W", "125 °C": "no growth of W, with solid WC favoured", "150 to 175 °C": "no growth of W", "200 to 650 °C": "no growth of W, with solid WC favoured"}, "°C": [100, 150, 200, 250, 300, 350, 400], "W in a cycle": [0, 0, 0, 0, 0, 0, 0], "W from the precursor alone": [0, 0, 0, 0, 0, 0, 0], "still_changing_in_the_last_cycle": "375 °C", "at_400_°C_where_the_cycles_give_no_growth": {"left_on_each_nm2": {"C2*": 7.0, "I*": 5.3}, "most_limiting_step": "CH2CH* + H* → C2H4*, in the dose and purge of H2. Its barrier on the bare face is 0.96 eV. Made ten times faster both ways, it raises the growth a few cycles later from 0.003 to 0.0087, the most of 24 tried that pile up no residue. Over the last 20 of 200 more cycles the mean growth is 0.033 with that haste, and 0.0029 without."}}, "r²SCAN+rVV10": {"outcomes": {"50 to 225 °C": "no growth of W", "250 to 650 °C": "no growth of W, with solid WC favoured"}, "°C": [100, 150, 200, 250, 300, 350, 400], "W in a cycle": [0, 0, 0, 0, 0, 0, 0], "W from the precursor alone": [0, 0, 0, 0, 0, 0, 0], "still_changing_in_the_last_cycle": "425 °C", "at_400_°C_where_the_cycles_give_no_growth": {"left_on_each_nm2": {"I*": 6.1, "C2*": 5.7, "Br*": 1.6}, "most_limiting_step": "Br* + H* → HBr*, in the dose and purge of H2. Its barrier on the bare face is 2.80 eV. Made ten times faster both ways, it raises the growth a few cycles later from -0.00028 to 0.039, the most of 25 tried that pile up no residue. Over the last 20 of 200 more cycles the mean growth is 0.012 with that haste, and -6e-05 without."}}, "optB88-vdW": {"outcomes": {"50 to 100 °C": "no growth of W", "125 °C": "no growth of W, with solid C favoured", "150 to 225 °C": "no growth of W, with solid WC favoured", "250 to 375 °C": "no growth of W, with solid C favoured", "400 °C": "no growth of W, with solid WC favoured", "425 °C": "no growth of W, with solid C favoured", "450 to 650 °C": "no growth of W, with solid WC favoured"}, "°C": [100, 150, 200, 250, 300, 350, 400], "W in a cycle": [0, 0, 0, 0, 0, 0, 0], "W from the precursor alone": [0, 0, 0, 0, 0, 0, -0.069], "still_changing_in_the_last_cycle": "400 °C", "at_400_°C_where_the_cycles_give_no_growth": {"left_on_each_nm2": {"C2*": 6.9, "I*": 5.3, "Br*": 0.11, "C*": 0.068}, "most_limiting_step": "CH2CH* + H* → C2H4*, in the dose and purge of H2. Its barrier on the bare face is 0.95 eV. Made ten times faster both ways, it raises the growth a few cycles later from 6.8e-05 to 0.016, the most of 26 tried that pile up no residue. Over the last 20 of 200 more cycles the mean growth is 0.036 with that haste, and 0.003 without."}}, "RPBE": {"outcomes": {"50 to 275 °C": "no growth of W", "300 to 350 °C": "no growth of W, with solid WC favoured", "375 to 650 °C": "etching, with solid WC favoured"}, "°C": [100, 150, 200, 250, 300, 350, 400], "W in a cycle": [0, 0, 0, -0.0085, -0.031, -0.088, -0.44], "W from the precursor alone": [0, 0, 0, 0, -0.015, -0.1, -1.5], "still_changing_in_the_last_cycle": "375 to 450 °C", "at_350_°C_where_the_cycles_give_no_growth": {"left_on_each_nm2": {"Br*": 4.4, "I*": 2.0, "C2*": 2.0}}}, "rev-vdW-DF2, if every adsorbate crowds every other": {"50 to 400 °C": "no growth of W", "425 °C": "self-limited growth", "450 °C": "unlimited growth, with solid C favoured", "475 to 650 °C": "no growth of W, with solid WC favoured"}, "rev-vdW-DF2, if a metal atom can join or leave the film with one halogen, as at a kink": {"50 to 100 °C": "no growth of W", "125 °C": "no growth of W, with solid WC favoured", "150 to 175 °C": "no growth of W", "200 to 650 °C": "no growth of W, with solid WC favoured"}}, "one_simulated_cycle": {"about": "Cycle 100 of rev-vdW-DF2's simulation at 400 °C, on each nm². Only the largest amounts are given.", "doses": [{"dose": "WBr5", "gases_given_off_less_taken_up": {"WBr5(g)": -100, "WBr4(g)": 100, "Br2(g)": 51, "Br(g)": 0.053}, "left_after_its_purge": {"C2*": 7.0, "I*": 5.3}}, {"dose": "CH3CH2I", "gases_given_off_less_taken_up": {"H2(g)": 0.019, "CH3CH2I(g)": -0.0075}, "left_after_its_purge": {"C2*": 7.0, "I*": 5.3}}, {"dose": "H2", "gases_given_off_less_taken_up": {"H2(g)": -0.024, "HBr(g)": 0.011, "HI(g)": 0.0076, "C2H4(g)": 0.007}, "left_after_its_purge": {"C2*": 7.0, "I*": 5.3}}]}, "simulated_window_up_to_400_°C": {"rev-vdW-DF2": "none", "r²SCAN+rVV10": "none", "optB88-vdW": "none", "RPBE": "none", "agreement": "No functional has one.", "rev-vdW-DF2, if every adsorbate crowds every other": "none", "rev-vdW-DF2, if the steps whose tops weren't found have no barrier": "100 °C", "rev-vdW-DF2, if a metal atom can join or leave the film with one halogen, as at a kink": "none"}}